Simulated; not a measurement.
{"formula": "KUO3", "space_group": "Pm-3m", "property": "dielectric response", "method": {"name": "r²SCAN+U (U = 1 eV on uranium) finite displacements for the vibrations and the Born charges, by forces and Berry phases, and HSE06 perturbation theory for the electronic permittivity, at 0 K, in its magnetic order", "program": "dft", "known_error": "In our tests of this method on magnetic insulators in which HSE06 gave a value, most of them with a U, the electronic permittivity was typically 5% from the measured one (12 crystals, whose mean errors reached 10%), and the static one typically 7% (15, many measured at room temperature, whose mean errors reached 21%)."}, "notes": ["Perturbation theory here doesn't take r²SCAN with spin, so the electronic permittivity is HSE06's, on the same structure.", "The indices and the reflectance, at normal incidence, hold well below the gap and above the vibrations, and the polarisability is by Clausius and Mossotti's relation.", "Tensors have x along a and y in the plane of a and b, and a Born tensor is that of the atom at its site's listed position, with a row for each direction of the field.", "The listed frequencies are harmonic, at Γ and transverse, with each degenerate set given once. Stability away from Γ wasn't calculated.", "The values leave out spin–orbit coupling.", "The remaining notes are on the crystal's structure and ground state.", "The ground state's moments on uranium are the spins alone, without the orbital moments that spin–orbit coupling brings. The real moments on uranium, and their order, may be quite different, or they may vanish.", "In our tests on UO₂, CeO₂ and CeF₃, the gap in r²SCAN+U was about 1 to 3 eV too narrow (against the measured gaps in Chen and Kaltsoyannis, J. Phys. Chem. C 126, 11426, 2022; Lukens et al., Chemical Science, 2023; and Itoh et al., Journal of Luminescence, 2009).", "With spin–orbit coupling a gap in r²SCAN+U is usually too narrow, so it needn't be nearer the real one than the gap without.", "r²SCAN+U can choose the wrong magnetic order, or give one to a crystal that really has none."], "structure": {"cell": {"a": 4.308}, "sites": [["K", "1a", 0, 0, 0], ["U", "1b", 0.5, 0.5, 0.5], ["O", "3c", 0, 0.5, 0.5]], "relaxed_in": "r²SCAN+U (U = 1 eV on uranium)", "starting_structure": "a calculated one from the Materials Project"}, "values": {"static_permittivity": 17.5, "electronic_permittivity": 4.12, "ionic_permittivity": 13.4, "refractive_index": 2.03, "principal_refractive_indices": [2.029, 2.029, 2.029], "birefringence": 0.0, "reflectance_below_the_gap": 0.115, "electronic_polarisability_Å3_per_formula_unit": 9.72, "static_permittivity_tensor": [[17.5, 0, 0], [0, 17.5, 0], [0, 0, 17.5]], "electronic_permittivity_tensor": [[4.12, 0, 0], [0, 4.12, 0], [0, 0, 4.12]], "born_charges_e": [{"site": "K", "mean": 1.18}, {"site": "U", "mean": 6.74}, {"site": "O", "mean": -2.64, "tensor": [[-5.87, 0, 0], [0, -1.03, 0], [0, 0, -1.03]]}], "infrared_active_frequencies_cm-1": [118, 236, 442], "permittivity_that_each_adds": [2.57, 4.36, 6.48], "other_optical_frequencies_cm-1": [218], "highest_polar_longitudinal_frequency_cm-1": 743}, "ground_state": {"method": "r²SCAN+U", "program": "dft", "energy_above_hull_meV_per_atom": 0, "magnetic_order": "antiferromagnetic"}, "notes_on_the_results": {"notes": ["Of the 13.4 that the ions add to the mean permittivity, 6.48 comes from the vibration at 442 cm⁻¹ (kinetic energy 97% O), 4.36 from that at 236 cm⁻¹ (83% O and 16% U) and 2.57 from that at 118 cm⁻¹ (87% K). The polar vibrations' mean frequency, weighted by what each adds and taken over inverse squares, is 213 cm⁻¹.", "The lowest optical vibration's kinetic energy is 87% K, and the highest one's 97% O.", "The structure's symmetry forbids piezoelectricity.", "For comparison, the crystal was relaxed again and calculated wholly in PBEsol, with a U of 4 eV on uranium. Its volume there is 0.2% smaller. Its gap on the k-mesh is then 3.27 eV. That gives a mean electronic permittivity of 4.59 and a static one of 19.0, with the lowest vibration at 107 cm⁻¹. That relaxation, and any run in PBEsol with phonons or Berry phases, count in this record's times, but not in its values."]}, "run_times": {"this_property": ["r²SCAN+U finite-difference Γ-point phonons with their ground state (10 atoms, 5×5×5 k-mesh, spin-polarised): 1.8 min on 16 vCPUs (AMD EPYC).", "r²SCAN+U single point with Berry-phase polarisation, 5 runs (10 atoms, 5×5×5 k-mesh, spin-polarised): 30 to 96 s each on 4 vCPUs (AMD EPYC), summing to 5.0 min.", "HSE06 single point (10 atoms, 3×3×3 k-mesh, spin-polarised): 29 s on 16 vCPUs (AMD EPYC).", "HSE06 DFPT permittivity and Born charges with their ground state (10 atoms, 3×3×3 k-mesh, spin-polarised): 92 s on 16 vCPUs (AMD EPYC).", "PBEsol+U single point, 5 runs (10 atoms, spin-polarised): from 4 s (3×3×3 k-mesh, light settings) to 16 s (6×6×6 k-mesh) on 4 vCPUs (AMD EPYC), summing to 39 s.", "PBEsol+U search for the lowest filling of the orbitals, 2 runs (10 atoms, 16 k-points, spin-polarised, light settings): 5 s each on 4 vCPUs (AMD EPYC).", "PBEsol+U relaxation (10 atoms, 4×4×4 k-mesh, spin-polarised, 4 steps): 18 s on 4 vCPUs (AMD EPYC).", "PBEsol+U single point with band energies, 2 runs (10 atoms, 6×6×6 k-mesh, spin-polarised): 13 s (bands at 2 k-points) and 19 s (bands at 32 k-points) on 4 vCPUs (AMD EPYC).", "PBEsol+U DFPT Γ-point phonons, permittivity and Born charges with their ground state (10 atoms, 4×4×4 k-mesh, 4×4×4 k-mesh for the field's response in a reduced basis, 8×8×8 k-mesh for the sum of the electric susceptibility, spin-polarised): 3.3 min on 4 vCPUs (AMD EPYC).", "Together these used 1.7 vCPU-hours."]}}